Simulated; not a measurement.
{"case": "N in place of Ge or Si at the interface of Si₀.₇₅Ge₀.₂₅ on Si(001)", "method": "The results below are calculated by density functional theory, and not measured. Each follows the name of its functional. The learned potential PET-MAD relaxed 225 starting structures. From its lowest, undistorted sites and displacements of the best, r²SCAN in our DFT code (PAW, 500 eV, Gaussian smearing of 0.1 eV) relaxed 47 to 0.02 eV/Å on a shifted 3×3 k-mesh, and gave the listed sites' values on 7×7. The cell keeps the clean superlattice's size. HSE06, also in our DFT code, ran on the whole cell at r²SCAN's structures. Its value is its difference from r²SCAN on 3×3, added to r²SCAN's. Taking that on 2×2 instead moves the energies and shifts that are given by up to 0.01 eV. Band edges are the bulk crystal's in the same functional, placed in the cell by the potential at its atoms. For the lower density, only each region's lowest site, and any undistorted rival of a distorted one, were relaxed again by r²SCAN in a wider cell, with spin where they had it and values on 4×4. The meshes leave a change of under about 0.03 eV between the densities unresolved. A site has spin only where a moment is given, but HSE06 also allows it on the others that have no wide gap. Nothing has spin–orbit coupling.", "check_against_measurements": "Eight partition energies, of B, P and As between Si or Ge and SiGe and of Be and Zn at junctions on GaAs and InP, were compared with values worked out from measured concentrations, after scaling to the measured alloy where that differed. r²SCAN had the preferred side right in all eight and missed them by 0.05 eV (root mean square), and HSE06 by 0.07 eV, against 0.12 eV for guessing no preference. Arsenic was tested only against Ge, and the values on Si are means over two ordered alloys, of which that with 25% Ge gave P no preference. No measurement tested the segregation energies to the interface itself, the shifts, the offsets, any interstitial, any other dopant or host, or any other sort of junction.", "numerical_checks": "In 13 cases at such junctions, r²SCAN single points in VASP came within 0.02 eV of our DFT code's for one segregation energy each and any shift, and a finer k-mesh moved those by up to 0.02 eV. A longer search found no lower site for that energy. In eight more, with Li, Na, Cu, Br, Tl, Pb, Sc and Cd, r²SCAN in VASP came within 0.03 eV.", "limits": "This is one ordered interface at 0 K, with one dopant atom in each cell. It has no steps, dislocations, vacancies, clusters or second phases, which can dominate a real sample, and nothing tests whether so much of the dopant would dissolve.", "interface": "Calculated figures here are r²SCAN's, unless another method is named. The cell is a coherent (001) superlattice of 27 Å of Si and 28 Å of Si₀.₇₅Ge₀.₂₅, in the diamond structure, at r²SCAN's lattice constant of Si (a = 5.444 Å). The Si₀.₇₅Ge₀.₂₅ is compressed by 0.9% in the plane. The Si₀.₇₅Ge₀.₂₅ is an ordered stand-in for the random alloy, in which every atom has one Ge and three Si neighbours. Its planes come in pairs, alternately of pure Si and half Ge, and it ends at both faces in one plane of pure Si. The atoms and the period were relaxed in r²SCAN from the ideal lattice's sites. No intermixed or stepped interface was tried, and there are no dislocations.", "definitions": "The segregation energy is that of the cell with N on the lowest site found at the interface, less that with it on the lowest found in one side's interior, both in place of Ge or Si. It is negative where the dopant prefers the interface, which reaches from about 3.6 Å under the boundary to 2.8 Å over it. The boundary is the height at which Si, below, meets Si₀.₇₅Ge₀.₂₅. The energies in sites count from that lowest site at the interface. Every cell is neutral and has one dopant, so in an interior too the dopants form a sheet. Its carriers can pass to the other side, 1 to 2 nm away, so that reference isn't a bulk crystal's at a set Fermi level. The shift is the rise that the dopant gives to the bands of Si₀.₇₅Ge₀.₂₅ against those of Si, from the electrostatic potential at each side's deep atoms, followed along its slope to the boundary. Only one of the cell's two interfaces is doped. An offset is the edge of Si₀.₇₅Ge₀.₂₅ less that of Si. N was also tried as an interstitial, with DFT only where the potential put that near the lowest. Sites that replace different atoms are compared at the chemical potentials that the crystals Si and Si₃Ge set.", "warnings": ["The alloy is one ordered arrangement. In r²SCAN two such alloys on Si departed from a steady trend with Ge by about 0.1 eV in the conduction offset and 0.06 eV in donors' energies, so smaller values needn't have a random alloy's sign.", "Some of these results are doubtful; see the notes after them."], "dopant_density_in_1e14_per_cm2": 1.69, "segregation_energy_eV": {"from the interior of Si": {"r2SCAN": -0.13, "HSE06": -0.14}, "from the interior of Si₀.₇₅Ge₀.₂₅": {"r2SCAN": -0.02, "HSE06": -0.02}}, "band_offset_shift_eV": {"r2SCAN": 0.05, "HSE06": 0.05}, "lowest_site_at_the_interface": {"relaxed_in": "r2SCAN", "place": "the second atomic layer of Si₀.₇₅Ge₀.₂₅", "sort": "in place of Si", "height_over_the_boundary_A": 1.7, "neighbours": "3 Si at 1.83 to 1.86 Å", "replaces_atom": 87, "moved_off_that_site_A": 0.5, "moment_muB": {"r2SCAN": 1.0}}, "partition_energy_eV": {"inside Si₀.₇₅Ge₀.₂₅ less inside Si": {"r2SCAN": -0.12, "HSE06": -0.12}}, "band_offsets_eV": {"r2SCAN": {"clean": {"valence": 0.17, "conduction": -0.06}, "doped": {"valence": 0.22, "conduction": -0.01}}, "HSE06": {"clean": {"valence": 0.2, "conduction": -0.05}, "doped": {"valence": 0.25, "conduction": 0.0}}}, "at_a_lower_density_in_r2SCAN": {"dopant_density_in_1e14_per_cm2": 0.84, "segregation_energy_eV": {"from the interior of Si": -0.13, "from the interior of Si₀.₇₅Ge₀.₂₅": 0.02}, "band_offset_shift_eV": 0.01, "neighbours_at_the_interface": "3 Si at 1.84 to 1.85 Å"}, "over_all_sorts_of_site_in_r2SCAN": {"lowest_sort": {"at the interface": "as an interstitial", "inside Si": "as an interstitial", "inside Si₀.₇₅Ge₀.₂₅": "as an interstitial"}, "segregation_energy_eV": {"from the interior of Si": -0.23, "from the interior of Si₀.₇₅Ge₀.₂₅": 0.0}, "band_offset_shift_eV": -0.04}, "sites": [{"relaxed_in": "r2SCAN", "place": "the interior of Si", "sort": "as an interstitial", "height_over_the_boundary_A": -15.0, "neighbours": "2 Si at 1.63 Å", "counts_as_the_interface": false, "energy_eV": {"r2SCAN": 0.06}}, {"relaxed_in": "r2SCAN", "place": "the interior of Si", "sort": "in place of Si", "height_over_the_boundary_A": -14.6, "neighbours": "3 Si at 1.83 to 1.86 Å", "replaces_atom": 37, "moved_off_that_site_A": 0.6, "moment_muB": {"r2SCAN": 1.0}, "counts_as_the_interface": false, "energy_eV": {"r2SCAN": 0.13, "HSE06": 0.14}}, {"relaxed_in": "r2SCAN", "place": "the interior of Si", "sort": "in place of Si", "height_over_the_boundary_A": -14.3, "neighbours": "4 Si at 2.03 Å", "replaces_atom": 37, "counts_as_the_interface": false, "energy_eV": {"r2SCAN": 0.17}}, {"relaxed_in": "r2SCAN", "place": "the interior of Si", "sort": "as an interstitial", "height_over_the_boundary_A": -14.3, "neighbours": "3 Si at 1.72 to 1.76 Å", "largest_move_of_another_atom_A": 0.7, "moment_muB": {"r2SCAN": 1.0}, "counts_as_the_interface": false, "energy_eV": {"r2SCAN": -0.09}}, {"relaxed_in": "r2SCAN", "place": "the sixth atomic layer of Si", "sort": "in place of Si", "height_over_the_boundary_A": -7.5, "neighbours": "4 Si at 2.03 Å", "replaces_atom": 57, "counts_as_the_interface": false, "energy_eV": {"r2SCAN": 0.17}}, {"relaxed_in": "r2SCAN", "place": "the third atomic layer of Si", "sort": "in place of Si", "height_over_the_boundary_A": -3.4, "neighbours": "4 Si at 2.02 to 2.03 Å", "replaces_atom": 69, "counts_as_the_interface": true, "energy_eV": {"r2SCAN": 0.13}, "band_offset_shift_eV": {"r2SCAN": null}}, {"relaxed_in": "r2SCAN", "place": "the second atomic layer of Si", "sort": "in place of Si", "height_over_the_boundary_A": -2.0, "neighbours": "4 Si at 2.02 to 2.05 Å", "replaces_atom": 73, "counts_as_the_interface": true, "energy_eV": {"r2SCAN": 0.12}, "band_offset_shift_eV": {"r2SCAN": null}}, {"relaxed_in": "r2SCAN", "place": "the second atomic layer of Si", "sort": "in place of Si", "height_over_the_boundary_A": -1.7, "neighbours": "3 Si at 1.82 to 1.86 Å", "replaces_atom": 73, "moved_off_that_site_A": 0.6, "moment_muB": {"r2SCAN": 1.0}, "counts_as_the_interface": true, "energy_eV": {"r2SCAN": 0.06}, "band_offset_shift_eV": {"r2SCAN": -0.07}}, {"relaxed_in": "r2SCAN", "place": "the first atomic layer of Si", "sort": "in place of Si", "height_over_the_boundary_A": -0.3, "neighbours": "3 Si at 1.83 to 1.86 Å", "replaces_atom": 77, "moved_off_that_site_A": 0.6, "moment_muB": {"r2SCAN": 1.0}, "counts_as_the_interface": true, "energy_eV": {"r2SCAN": 0.09}, "band_offset_shift_eV": {"r2SCAN": -0.05}}, {"relaxed_in": "r2SCAN", "place": "the first atomic layer of Si₀.₇₅Ge₀.₂₅", "sort": "in place of Si", "height_over_the_boundary_A": 0.4, "neighbours": "3 Si at 1.83 to 1.87 Å", "replaces_atom": 81, "moved_off_that_site_A": 0.5, "moment_muB": {"r2SCAN": 1.0}, "counts_as_the_interface": true, "energy_eV": {"r2SCAN": 0.07}, "band_offset_shift_eV": {"r2SCAN": 0.02}}, {"relaxed_in": "r2SCAN", "place": "the interface", "sort": "as an interstitial", "height_over_the_boundary_A": 1.0, "neighbours": "3 Si at 1.72 to 1.81 Å", "moment_muB": {"r2SCAN": 1.0}, "counts_as_the_interface": true, "energy_eV": {"r2SCAN": -0.32, "HSE06": -0.36}, "band_offset_shift_eV": {"r2SCAN": -0.04, "HSE06": -0.05}}, {"relaxed_in": "r2SCAN", "place": "the second atomic layer of Si₀.₇₅Ge₀.₂₅", "sort": "in place of Si", "height_over_the_boundary_A": 1.7, "neighbours": "3 Si at 1.83 to 1.86 Å", "replaces_atom": 87, "moved_off_that_site_A": 0.5, "moment_muB": {"r2SCAN": 1.0}, "counts_as_the_interface": true, "energy_eV": {"r2SCAN": 0.0, "HSE06": 0.0}, "band_offset_shift_eV": {"r2SCAN": 0.05, "HSE06": 0.05}}, {"relaxed_in": "r2SCAN", "place": "the second atomic layer of Si₀.₇₅Ge₀.₂₅", "sort": "in place of Ge", "height_over_the_boundary_A": 1.7, "neighbours": "3 Si at 1.83 to 1.87 Å", "replaces_atom": 85, "moved_off_that_site_A": 0.5, "moment_muB": {"r2SCAN": 1.0}, "counts_as_the_interface": true, "energy_eV": {"r2SCAN": 0.04, "HSE06": 0.04}, "band_offset_shift_eV": {"r2SCAN": 0.03, "HSE06": 0.03}}, {"relaxed_in": "r2SCAN", "place": "the interface", "sort": "as an interstitial", "height_over_the_boundary_A": 2.9, "neighbours": "2 Si at 1.63 Å", "counts_as_the_interface": true, "energy_eV": {"r2SCAN": -0.14}, "band_offset_shift_eV": {"r2SCAN": null}}, {"relaxed_in": "r2SCAN", "place": "the interior of Si₀.₇₅Ge₀.₂₅", "sort": "as an interstitial", "height_over_the_boundary_A": 12.0, "neighbours": "3 Si at 1.72 to 1.81 Å", "moment_muB": {"r2SCAN": 1.0}, "counts_as_the_interface": false, "energy_eV": {"r2SCAN": -0.31}}, {"relaxed_in": "r2SCAN", "place": "the interior of Si₀.₇₅Ge₀.₂₅", "sort": "in place of Si", "height_over_the_boundary_A": 12.8, "neighbours": "3 Si at 1.83 to 1.86 Å", "replaces_atom": 119, "moved_off_that_site_A": 0.5, "moment_muB": {"r2SCAN": 1.0}, "counts_as_the_interface": false, "energy_eV": {"r2SCAN": 0.05}}, {"relaxed_in": "r2SCAN", "place": "the interior of Si₀.₇₅Ge₀.₂₅", "sort": "in place of Ge", "height_over_the_boundary_A": 12.8, "neighbours": "3 Si at 1.83 to 1.86 Å", "replaces_atom": 117, "moved_off_that_site_A": 0.5, "moment_muB": {"r2SCAN": 1.0}, "counts_as_the_interface": false, "energy_eV": {"r2SCAN": 0.02, "HSE06": 0.02}}, {"relaxed_in": "r2SCAN", "place": "the interior of Si₀.₇₅Ge₀.₂₅", "sort": "as an interstitial", "height_over_the_boundary_A": 13.8, "neighbours": "2 Si at 1.63 Å", "counts_as_the_interface": false, "energy_eV": {"r2SCAN": -0.18}}], "change_in_an_electrons_potential_energy": {"about": "In r²SCAN, with the dopant on that lowest site: the median over the other atoms in slices of 4 Å, against the deep atoms of Si.", "height_over_the_boundary_A": [-26, -22, -18, -14, -10, -6, -2, 2, 6, 10, 15, 18, 21, 26], "eV": [0.01, 0.01, 0.0, 0.0, 0.0, 0.0, 0.03, 0.1, 0.06, 0.03, 0.03, 0.02, 0.02, 0.01]}, "why_null": ["For a shift in sites: the doped cell has a partly filled band or bent bands, so that the shift depends on where it's read."], "structures": {"about": "Cartesian positions in Å, both relaxed in r²SCAN. The doped one has the lowest site at the interface, and began from PET-MAD's relaxed structure. Atoms count from 1.", "cell": [[7.6995, 0.0, 0.0], [0.0, 7.6995, 0.0], [0.0, 0.0, 54.8742]], "boundary_z": 27.24, "clean": ["Si 3.846 1.933 0.700", "Si -0.004 5.783 0.701", "Si 3.846 5.768 0.700", "Si -0.004 1.918 0.701", "Si 0.004 0.001 2.069", "Si 3.854 3.850 2.068", "Si 3.840 0.001 2.056", "Si -0.010 3.850 2.056", "Si 1.925 0.001 3.429", "Si 5.775 3.850 3.429", "Si 5.769 0.001 3.417", "Si 1.920 3.850 3.417", "Si 1.923 1.928 4.784", "Si 5.772 5.778 4.784", "Si 1.923 5.772 4.784", "Si 5.773 1.923 4.784", "Si 3.848 1.926 6.145", "Si -0.002 5.776 6.145", "Si 3.848 5.774 6.145", "Si -0.002 1.924 6.145", "Si -0.001 0.000 7.507", "Si 3.849 3.850 7.507", "Si 3.847 0.000 7.505", "Si -0.003 3.850 7.505", "Si 1.924 0.000 8.868", "Si 5.773 3.850 8.868", "Si 5.773 0.000 8.866", "Si 1.923 3.850 8.866", "Si 1.923 1.925 10.228", "Si 5.774 5.775 10.228", "Si 1.924 5.774 10.228", "Si 5.773 1.925 10.228", "Si 3.849 1.925 11.589", "Si -0.001 5.775 11.589", "Si 3.849 5.774 11.589", "Si -0.001 1.925 11.589", "Si -0.001 0.000 12.950", "Si 3.849 3.850 12.950", "Si 3.849 0.000 12.950", "Si -0.001 3.850 12.950", "Si 1.924 0.000 14.311", "Si 5.774 3.850 14.311", "Si 5.774 0.000 14.311", "Si 1.924 3.850 14.311", "Si 1.925 1.925 15.672", "Si 5.774 5.775 15.672", "Si 1.924 5.775 15.672", "Si 5.774 1.925 15.671", "Si 3.850 1.925 17.033", "Si 0.000 5.774 17.033", "Si 3.849 5.775 17.033", "Si 0.000 1.926 17.032", "Si 0.000 0.000 18.393", "Si 3.849 3.850 18.392", "Si 3.850 0.000 18.395", "Si 0.001 3.850 18.394", "Si 1.924 0.001 19.754", "Si 5.774 3.850 19.753", "Si 5.776 0.000 19.755", "Si 1.926 3.850 19.755", "Si 1.926 1.924 21.116", "Si 5.776 5.774 21.115", "Si 1.926 5.776 21.115", "Si 5.775 1.927 21.115", "Si 3.851 1.923 22.476", "Si 0.001 5.772 22.476", "Si 3.851 5.778 22.476", "Si 0.001 1.928 22.476", "Si -0.001 0.001 23.831", "Si 3.849 3.851 23.831", "Si 3.854 0.001 23.844", "Si 0.005 3.851 23.844", "Si 1.919 0.001 25.192", "Si 5.769 3.850 25.192", "Si 5.784 0.001 25.205", "Si 1.934 3.850 25.205", "Si 1.928 1.918 26.560", "Si 5.777 5.768 26.560", "Si 1.928 5.782 26.560", "Si 5.777 1.933 26.560", "Si 3.853 1.898 27.918", "Si 0.003 5.748 27.918", "Si 3.853 5.802 27.918", "Si 0.003 1.952 27.918", "Ge -0.027 0.001 29.292", "Ge 3.822 3.850 29.292", "Si 3.879 0.001 29.307", "Si 0.029 3.850 29.307", "Ge 1.944 0.000 30.704", "Ge 5.794 3.849 30.704", "Si 5.760 0.000 30.717", "Si 1.910 3.850 30.717", "Si 1.927 1.941 32.093", "Si 5.776 5.791 32.093", "Si 1.927 5.758 32.093", "Si 5.776 1.908 32.093", "Si 3.851 1.904 33.449", "Si 0.002 5.754 33.448", "Si 3.851 5.795 33.448", "Si 0.002 1.945 33.448", "Ge -0.022 0.000 34.829", "Ge 3.828 3.850 34.829", "Si 3.871 0.000 34.832", "Si 0.022 3.849 34.832", "Ge 1.947 -0.001 36.241", "Ge 5.796 3.849 36.241", "Si 5.756 -0.001 36.242", "Si 1.907 3.849 36.242", "Si 1.925 1.943 37.624", "Si 5.775 5.793 37.624", "Si 1.925 5.755 37.624", "Si 5.775 1.905 37.624", "Si 3.850 1.905 38.979", "Si 0.000 5.754 38.980", "Si 3.850 5.794 38.980", "Si 0.000 1.944 38.980", "Ge -0.022 0.000 40.361", "Ge 3.828 3.849 40.361", "Si 3.869 0.000 40.362", "Si 0.018 3.849 40.363", "Ge 1.946 0.000 41.774", "Ge 5.795 3.850 41.773", "Si 5.754 -0.001 41.772", "Si 1.904 3.850 41.772", "Si 1.923 1.944 43.155", "Si 5.773 5.794 43.155", "Si 1.923 5.755 43.155", "Si 5.773 1.905 43.155", "Si 3.848 1.905 44.511", "Si -0.002 5.756 44.510", "Si 3.848 5.793 44.510", "Si -0.002 1.943 44.511", "Ge -0.023 -0.001 45.893", "Ge 3.827 3.850 45.893", "Si 3.866 -0.001 45.892", "Si 0.017 3.850 45.892", "Ge 1.945 0.000 47.306", "Ge 5.795 3.850 47.306", "Si 5.752 0.000 47.302", "Si 1.901 3.849 47.302", "Si 1.922 1.945 48.687", "Si 5.772 5.795 48.686", "Si 1.922 5.754 48.686", "Si 5.772 1.904 48.686", "Si 3.847 1.909 50.042", "Si -0.003 5.758 50.042", "Si 3.847 5.791 50.042", "Si -0.003 1.941 50.041", "Ge -0.020 0.000 51.430", "Ge 3.830 3.850 51.430", "Si 3.864 0.000 51.417", "Si 0.014 3.850 51.418", "Ge 1.952 0.001 52.843", "Ge 5.801 3.850 52.842", "Si 5.745 0.000 52.828", "Si 1.895 3.850 52.828", "Si 1.921 1.952 54.216", "Si 5.771 5.802 54.217", "Si 1.921 5.748 54.217", "Si 5.771 1.899 54.217"], "doped": ["Si 3.834 1.934 0.687", "Si -0.016 5.784 0.687", "Si 3.834 5.769 0.687", "Si -0.016 1.919 0.687", "Si 0.002 0.002 2.060", "Si 3.852 3.851 2.060", "Si 3.837 0.002 2.048", "Si -0.012 3.851 2.048", "Si 1.926 0.002 3.426", "Si 5.776 3.851 3.426", "Si 5.770 0.002 3.413", "Si 1.920 3.851 3.414", "Si 1.933 1.929 4.786", "Si 5.783 5.779 4.786", "Si 1.933 5.774 4.786", "Si 5.783 1.924 4.786", "Si 3.861 1.927 6.152", "Si 0.011 5.778 6.152", "Si 3.861 5.775 6.152", "Si 0.011 1.925 6.152", "Si 0.022 0.002 7.519", "Si 3.872 3.851 7.518", "Si 3.870 0.002 7.518", "Si 0.020 3.851 7.516", "Si 1.949 0.002 8.885", "Si 5.800 3.851 8.884", "Si 5.799 0.002 8.884", "Si 1.949 3.851 8.882", "Si 1.959 1.928 10.249", "Si 5.809 5.776 10.250", "Si 1.959 5.775 10.249", "Si 5.809 1.927 10.250", "Si 3.887 1.927 11.615", "Si 0.038 5.775 11.617", "Si 3.887 5.775 11.615", "Si 0.038 1.928 11.617", "Si 0.048 0.002 12.980", "Si 3.897 3.851 12.982", "Si 3.897 0.002 12.979", "Si 0.048 3.851 12.986", "Si 1.976 0.002 14.346", "Si 5.824 3.851 14.349", "Si 5.825 0.002 14.344", "Si 1.978 3.851 14.352", "Si 1.987 1.923 15.716", "Si 5.833 5.779 15.712", "Si 1.987 5.780 15.716", "Si 5.833 1.924 15.712", "Si 3.916 1.920 17.084", "Si 0.062 5.778 17.076", "Si 3.916 5.783 17.084", "Si 0.062 1.924 17.076", "Si 0.071 0.001 18.445", "Si 3.923 3.851 18.437", "Si 3.929 0.001 18.465", "Si 0.071 3.851 18.436", "Si 1.993 0.001 19.816", "Si 5.850 3.851 19.801", "Si 5.865 0.001 19.835", "Si 2.000 3.851 19.796", "Si 2.004 1.936 21.170", "Si 5.870 5.757 21.186", "Si 2.004 5.766 21.170", "Si 5.870 1.945 21.186", "Si 3.931 1.931 22.527", "Si 0.100 5.741 22.561", "Si 3.931 5.771 22.527", "Si 0.100 1.961 22.561", "Si 0.088 0.001 23.856", "Si 3.939 3.851 23.894", "Si 3.936 0.001 23.877", "Si 0.138 3.851 24.008", "Si 1.997 0.001 25.216", "Si 5.831 3.851 25.280", "Si 5.875 0.001 25.215", "Si 2.119 3.851 25.390", "Si 2.080 1.834 26.680", "Si 5.857 5.802 26.601", "Si 2.080 5.868 26.680", "Si 5.857 1.900 26.601", "Si 4.018 1.602 28.054", "Si 0.087 5.764 27.927", "Si 4.018 6.100 28.054", "Si 0.088 1.937 27.928", "Ge -0.067 0.001 29.291", "Ge 3.841 3.851 29.249", "N 4.303 0.001 28.950", "Si 0.039 3.851 29.290", "Ge 1.820 0.002 30.769", "Ge 5.778 3.851 30.669", "Si 5.488 0.001 30.347", "Si 1.912 3.851 30.682", "Si 1.834 1.963 32.071", "Si 5.612 5.865 31.913", "Si 1.834 5.739 32.071", "Si 5.612 1.837 31.913", "Si 3.767 1.902 33.385", "Si -0.161 5.797 33.320", "Si 3.767 5.800 33.385", "Si -0.161 1.905 33.320", "Ge -0.117 0.001 34.751", "Ge 3.746 3.851 34.758", "Si 3.792 0.001 34.769", "Si -0.150 3.851 34.690", "Ge 1.854 0.002 36.161", "Ge 5.695 3.851 36.185", "Si 5.672 0.002 36.180", "Si 1.771 3.851 36.106", "Si 1.823 1.959 37.527", "Si 5.687 5.796 37.563", "Si 1.824 5.744 37.527", "Si 5.687 1.906 37.563", "Si 3.750 1.913 38.899", "Si -0.083 5.755 38.912", "Si 3.750 5.789 38.899", "Si -0.083 1.948 38.912", "Ge -0.095 0.002 40.294", "Ge 3.747 3.851 40.294", "Si 3.777 0.002 40.283", "Si -0.056 3.851 40.300", "Ge 1.870 0.002 41.715", "Ge 5.719 3.852 41.709", "Si 5.673 0.002 41.697", "Si 1.831 3.852 41.714", "Si 1.858 1.946 43.100", "Si 5.705 5.799 43.092", "Si 1.858 5.757 43.100", "Si 5.705 1.905 43.092", "Si 3.786 1.907 44.458", "Si -0.067 5.759 44.456", "Si 3.787 5.796 44.458", "Si -0.067 1.945 44.456", "Ge -0.077 0.002 45.845", "Ge 3.776 3.852 45.845", "Si 3.814 0.002 45.845", "Si -0.039 3.852 45.842", "Ge 1.895 0.002 47.262", "Ge 5.745 3.852 47.263", "Si 5.702 0.002 47.260", "Si 1.851 3.852 47.256", "Si 1.881 1.948 48.647", "Si 5.732 5.797 48.648", "Si 1.881 5.755 48.647", "Si 5.732 1.906 48.648", "Si 3.809 1.911 50.008", "Si -0.040 5.760 50.009", "Si 3.809 5.793 50.008", "Si -0.040 1.943 50.009", "Ge -0.047 0.002 51.402", "Ge 3.802 3.852 51.402", "Si 3.835 0.002 51.389", "Si -0.014 3.852 51.390", "Ge 1.927 0.002 52.820", "Ge 5.776 3.852 52.819", "Si 5.721 0.002 52.804", "Si 1.871 3.852 52.805", "Si 1.906 1.954 54.198", "Si 5.756 5.803 54.198", "Si 1.906 5.749 54.198", "Si 5.756 1.900 54.198"]}, "notes_on_the_results": {"warnings": ["At the interface r²SCAN puts N 0.32 eV lower as an interstitial, so the main values aren't those of its lowest site.", "In r²SCAN a site in the second atomic layer of Si is only 0.06 eV over the interface's lowest and gives a shift of −0.07 eV, so the shift hangs on which is taken.", "Inside Si, r²SCAN puts N 0.22 eV lower as an interstitial, so the main value from there isn't counted from its lowest site.", "Inside Si₀.₇₅Ge₀.₂₅, r²SCAN puts N 0.33 eV lower as an interstitial, so the main value from there isn't counted from its lowest site."]}, "run_times": ["r²SCAN relaxation in our DFT code, 65 runs (160 to 320 atoms): 84 to 482 s each on 16 vCPUs (AMD EPYC, Intel Xeon).", "search of the dopant's sites with the learned potential PET-MAD (160 atoms): 742 s on 16 vCPUs (AMD EPYC).", "r²SCAN single point in our DFT code, 40 runs (2 to 161 atoms): 4 to 436 s each on 16 vCPUs (AMD EPYC).", "r²SCAN single point in our DFT code, 11 runs (160 to 320 atoms): 324 to 707 s each on 32 vCPUs (AMD EPYC).", "run in our DFT code that needed a larger machine, 2 runs (160 to 161 atoms): 357 to 481 s each on 32 vCPUs (AMD EPYC).", "r²SCAN single point in our DFT code, 6 runs (160 to 320 atoms): 322 to 867 s each on 60 vCPUs (Intel Xeon).", "run in our DFT code that needed a larger machine (160 atoms): 154 s on 16 vCPUs (AMD EPYC).", "HSE06 single point in our DFT code, 6 runs (160 to 161 atoms): 221 to 540 s each on 60 vCPUs (Intel Xeon).", "HSE06 single point in our DFT code, 3 runs (2 to 160 atoms): 7 to 110 s each on 16 vCPUs (AMD EPYC).", "HSE06 single point in our DFT code, 5 runs (160 to 161 atoms): 119 to 160 s each on 32 vCPUs (AMD EPYC).", "r²SCAN relaxation in our DFT code, 3 runs (320 atoms): 361 to 429 s each on 32 vCPUs (AMD EPYC).", "r²SCAN band edges of a bulk crystal in our DFT code, 4 runs (2 to 8 atoms): 4 to 18 s each on 16 vCPUs (AMD EPYC).", "HSE06 band edges of a bulk crystal in our DFT code, 2 runs (2 to 8 atoms): 6 to 17 s each on 16 vCPUs (AMD EPYC)."]}